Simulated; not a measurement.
{"formula": "Be2TeS", "space_group": "I-42d", "property": "Seebeck coefficient against doping and temperature", "of": {"carriers": "holes"}, "method": {"name": "Boltzmann equation at a constant relaxation time, on r²SCAN's bands with spin–orbit coupling", "program": "The DFT code and BoltzTraP2 26.3.1", "known_error": "In our only tests with gaps over 1 eV in r²SCAN, on three oxides and TiCoSb, whose gaps reach 2.2 eV, it fell short of all 14 measured coefficients, typically by a third."}, "notes": ["BoltzTraP2 interpolated the bands from 188 k-points that symmetry leaves distinct, and misses further points near the edges by about 1 meV.", "Each mass is that of one parabolic band with as many holes and the same conductivity or Seebeck coefficient.", "The values without an axis are for grains of all orientations side by side.", "While one sign of carrier conducts, the coefficient depends on how the relaxation time changes with energy, and not on its length. The second set of values has scattering in proportion to the density of states, which in doped crystals missed measurements by more, nearly always falling short, and sometimes had the wrong sign.", "Doping only moves the Fermi level in the static crystal's bands, which is crude at 10²¹ per cm³. Phonon drag and polarons are left out, and whether the crystal can be so doped or so heated isn't calculated.", "The remaining notes are on the crystal's structure and ground state.", "The gap in r²SCAN is typically 20 to 30% too narrow, by our tests.", "With spin–orbit coupling a gap in r²SCAN is usually too narrow, so it needn't be nearer the real one than the gap without."], "caution": "Some of these results are doubtful; see the notes after them.", "values": {"net_doping_per_cm3": [1e+18, 1e+19, 1e+20, 1e+21], "seebeck_coefficient_microvolt_per_K": {"300 K": [459, 270, 131, 61], "600 K": [611, 416, 239, 111], "900 K": [698, 501, 311, 151]}, "seebeck_coefficient_with_scattering_by_density_of_states_microvolt_per_K": {"300 K": [368, 180, 49, 24], "600 K": [491, 296, 126, 45], "900 K": [573, 376, 192, 69]}, "seebeck_coefficient_by_axis_microvolt_per_K": {"a": {"300 K": [467, 278, 136, 60], "600 K": [617, 421, 242, 108], "900 K": [698, 500, 310, 145]}, "c": {"300 K": [449, 260, 124, 63], "600 K": [603, 408, 235, 116], "900 K": [698, 501, 313, 159]}}, "conductivity_over_relaxation_time_1e18_per_ohm_m_s": {"300 K": [0.036, 0.35, 2.9, 25], "600 K": [0.029, 0.29, 2.7, 24], "900 K": [0.025, 0.25, 2.5, 22]}, "conductivity_over_relaxation_time_by_axis_1e18_per_ohm_m_s": {"a": {"300 K": [0.03, 0.29, 2.6, 23], "600 K": [0.025, 0.25, 2.4, 21], "900 K": [0.023, 0.23, 2.2, 20]}, "c": {"300 K": [0.049, 0.46, 3.6, 29], "600 K": [0.036, 0.35, 3.3, 28], "900 K": [0.031, 0.31, 3.0, 27]}}, "fermi_level_below_the_valence_band_top_eV": {"300 K": [-0.07, -0.01, 0.08, 0.26], "600 K": [-0.21, -0.09, 0.04, 0.24], "900 K": [-0.39, -0.22, -0.03, 0.21]}, "conductivity_mass_in_electron_masses": {"300 K": [0.78, 0.81, 0.96, 1.1], "600 K": [0.98, 0.99, 1.0, 1.2], "900 K": [1.1, 1.1, 1.1, 1.3]}, "seebeck_mass_in_electron_masses": {"300 K": [0.76, 0.8, 1.1, 2.1], "600 K": [1.2, 1.3, 1.4, 2.1], "900 K": [1.6, 1.6, 1.7, 2.1]}, "highest_power_factor_over_relaxation_time_1e10_W_per_m_K2_s": {"300 K": 9.2, "600 K": 29, "900 K": 50}, "doping_at_that_power_factor_per_cm3": {"300 K": 9e+20, "600 K": 1e+21, "900 K": 1e+21}, "seebeck_coefficient_at_that_power_factor_microvolt_per_K": {"300 K": 66, "600 K": 111, "900 K": 151}, "with_a_coefficient_of_at_least_100_microvolt_per_K": {"highest_power_factor_over_relaxation_time_1e10_W_per_m_K2_s": {"300 K": 6.8}, "doping_at_that_power_factor_per_cm3": {"300 K": 3e+20}, "seebeck_coefficient_at_that_power_factor_microvolt_per_K": {"300 K": 101}}, "gap_of_these_bands_eV": 2.5}, "structure": {"cell": {"a": 5.266, "c": 10.492}, "sites": [["Be", "8d", 0.2965, 0.25, 0.125], ["Te", "4a", 0, 0, 0], ["S", "4b", 0, 0, 0.5]], "relaxed_in": "r²SCAN", "starting_structure": "a calculated one from the Alexandria database"}, "ground_state": {"method": "r²SCAN", "program": "dft", "energy_above_hull_meV_per_atom": 72, "magnetic_order": "none"}, "notes_on_the_results": {"notes": ["The bands have a gap of 2.50 eV, against a gap of 2.62 eV without spin–orbit coupling.", "Within 0.3 eV of their top, the valence bands have maxima at Γ (one valley) and at Γ (one valley, 0.15 eV lower).", "The highest power factor is sought among the dopings of 10¹⁷ to 10²¹ per cm³ that give the coefficient the carriers' own sign, and leave the Fermi level within 0.5 eV of the gap. At 600 and 900 K it is still rising at one of those limits. At 300 K its coefficient is under 100 μV/K in size, so the carriers' own conduction of heat would leave a poor thermoelectric."]}, "run_times": {"this_property": ["r²SCAN+SOC single point with band energies, 3 runs (8 atoms, 75 k-points): from 8 s (bands at 30 k-points) to 14 s (bands at 91 k-points) on 16 vCPUs (AMD EPYC), summing to 35 s.", "r²SCAN+SOC single point with band energies (8 atoms, 75 k-points, bands at 3 k-points): 10 s on 4 vCPUs (AMD EPYC).", "BoltzTraP2, band interpolation and Boltzmann transport (8 atoms, 14 bands, 188 irreducible k-points): 15 s on 4 vCPUs (AMD EPYC).", "BoltzTraP2, band interpolation and search for valleys (8 atoms, 14 bands, 188 irreducible k-points): 14 s on 4 vCPUs (AMD EPYC).", "Together these used 12 vCPU-minutes."]}}